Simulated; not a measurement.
{"formula": "BaMg4Mn6O15", "space_group": "Im-3m", "property": "magnetic ground state among collinear orders", "method": {"name": "r²SCAN+U (U = 1.7 eV on Mn)", "program": "dft", "known_error": "On oxides and halides with a U in our tests, it told rightly whether a magnet has a net moment or is an antiferromagnet in 158 of 184, missed measured ordered moments by 0.3 μB on average, and gave an order to 10 of 11 that really have none. Its competing phases and elements may have used one too. Put on one zero, their energies agreed within 0.13 meV per atom in nine of ten, but about one magnetic run in fifty ended in another state."}, "notes": ["The moments are spins alone, and a site's is that within a sphere whose radius is about 0.4 of its atom's shortest bond.", "A label such as O2 counts that element's sites, in the structure's order.", "The polarisation is averaged over about 0.1 eV."], "caution": "Some of these results are doubtful; see the notes after them.", "structure": {"cell": {"a": 8.273}, "sites": [["Ba", "2a", 0, 0, 0], ["Mg", "8c", 0.25, 0.25, 0.25], ["Mn", "12d", 0.25, 0, 0.5], ["O", "6b", 0, 0.5, 0.5], ["O", "24h", 0, 0.266, 0.266]], "relaxed_in": "r²SCAN+U (U = 1.7 eV on Mn)", "starting_structure": "a guess, made by putting other elements into another crystal's structure, and relaxing or resizing it with learned potentials"}, "values": {"magnetic_order": "ferromagnetic", "kind_of_order_is_decided_in_this_method": true, "net_moment_μB_per_formula_unit": 22.0, "magnetisation_T": 0.91, "site_moments_μB": {"Mn": 3.22, "O2": -0.03, "O1": 0.04}, "spin_polarisation_at_fermi_level_percent": 100, "whole_band_gap_of_the_insulating_spin_eV": 3.95, "list_of_orders": [{"order": "parallel spins", "energy_meV_per_magnetic_atom": 0}, {"order": "spins opposed in 1/3 of the Mn–Mn pairs at 2.93 Å and none at 4.14 Å", "energy_meV_per_magnetic_atom": 21}, {"order": "spins opposed in 2/3 of the Mn–Mn pairs at 2.93 Å and none at 4.14 Å", "energy_meV_per_magnetic_atom": 37}, {"order": "spins opposed in all of the Mn–Mn pairs at 2.93 Å and none at 4.14 Å", "energy_meV_per_magnetic_atom": 61}, {"order": "spins opposed in half of the Mn–Mn pairs at 2.93 Å and all at 4.14 Å", "energy_meV_per_magnetic_atom": 219}]}, "ground_state": {"method": "r²SCAN+U", "program": "dft", "energy_above_hull_meV_per_atom": 2}, "notes_on_the_results": {"notes": ["By their coarse meshes of k-points, the list's energies can be several meV off.", "The crystal's relaxation began in space group R32 with 26 atoms in the primitive cell, and ended within 0.03 Å of the higher symmetry of space group Im-3m.", "The pairs that O bridges at over 140° are Mn–O–Mn at 4.14 Å (180°).", "This is the lowest state found from eight collinear starts. The list's distances and energies, per Mn, are from rougher runs with fewer k-points, on the structure relaxed from parallel spins. With the two compared states relaxed and with the full k-points, the best other state lies 16.7 meV per Mn higher. The list leaves out further states, from +67 up.", "The electrons with a U may settle in several states, and this is the lowest that a search found in this cell.", "It is a half-metal, with its gap in the minority spin.", "The crystal comes out as a metal with its U, which suits insulators: a U favours moments, and an order of charges or orbitals that would open a gap can be missed."]}}